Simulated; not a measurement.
{"formula": "Dy3AgGeS7", "space_group": "P6_3", "property": "point defect", "of": {"defect": "Dy vacancy"}, "method": {"name": "r²SCAN supercell at one k-point, searched from several starting structures in PBEsol, corrected for its size, and set against HSE06's band edges", "program": "VASP 6.6.1, with our DFT code for the band edges and the permittivity, and pydefect 0.10.1 for the correction", "known_error": "This sort of defect wasn't checked systematically, but donors' levels deeper than 0.1 eV were 0.4 eV from measured ones on average, and anion vacancies' 0.6 eV, and localised holes were up to 0.8 eV too deep; formation energies were 0.5 eV off for Schottky and Frenkel pairs, nearly all in halides, and a like calculation of neutral oxygen vacancies was 0.8 eV off."}, "notes": ["Charges from +3 to −3 were calculated, in a supercell of 48 atoms whose images lie 10.0 Å apart. There, at one mean-value k-point, away from Γ, VASP relaxed 54 defect structures with PBEsol, and then, with r²SCAN, the best at each charge that the defect held. A relaxation stops, often at its first step in the second functional, once it is predicted to gain under 4 meV more in the first or 8 meV in the second, and that gain is counted. One that runs out of steps may have up to 50 meV left. The size correction (after Kumagai and Oba) uses a static permittivity of 15.8 to 16.3 by axis.", "Aligned by the mean electrostatic potential, HSE06's valence-band top lies 0.40 eV below r²SCAN's, and its conduction-band bottom 0.20 eV above r²SCAN's, whose gap is 2.33 eV with the supercell's settings. The 4f electrons of Dy are held in the core, so any band edge, level or trapping that they would bring is left out. Unless it is said below, a deep level stays put while those edges move, so its depth changes by that edge's shift.", "The remaining notes are on the crystal's structure and ground state.", "Dy is calculated as trivalent, with its 4f electrons held in the core, so their moment and levels are left out. Its PAW file is pslibrary's, regenerated with an added f projector that was set by agreement with VASP.", "r²SCAN puts Cu's and Ag's filled d levels too high, so such a compound's gap is typically 0.6 to 1.1 eV too narrow, and can close."], "caution": "Some of these results are doubtful; see the notes after them.", "values": {"host_band_gap_eV": 2.92, "stable_charges": [3, 1, -1, -2, -3], "further_charges_may_be_stable": true, "transition_levels": [{"charges": "+3/+1", "above_valence_band_eV": 0.15, "below_conduction_band_eV": 2.78}, {"charges": "+1/-1", "above_valence_band_eV": 0.65, "below_conduction_band_eV": 2.27}, {"charges": "-1/-2", "above_valence_band_eV": null, "below_conduction_band_eV": null}, {"charges": "-2/-3", "above_valence_band_eV": 1.12, "below_conduction_band_eV": 1.81, "kind": "hole localised at the defect"}], "formation_energy_with_fermi_level_at_valence_band_top_eV": {"+3": 1.56, "+1": 1.85, "-1": 3.15, "-2": 4.03, "-3": 5.15}, "formation_energy_with_fermi_level_in_mid_gap_eV": 0.76, "growth_for_these_energies": {"favours_the_defect": "most", "chemical_potentials_from_elements_at_0_K_eV": {"Dy": -5.96}, "in_equilibrium_with": ["the phases into which the crystal would decompose, in its place", "solid Dy₂S₃ (structure by analogy)", "solid Dy₆S₁₁ (structure by analogy)"]}, "opposite_growth": {"chemical_potentials_from_elements_at_0_K_eV": {"Dy": -5.13}, "in_equilibrium_with": ["the phases into which the crystal would decompose, in its place", "elemental Ag", "solid GeS₂ from the Materials Project", "solid Dy₂S₃ (structure by analogy)", "solid Ag₂GeS₃ from our own calculations"], "adds_to_formation_energy_eV": 0.83}, "unpaired_electrons_outside_4f_shells": {"+3": 0, "+1": 0, "-1": 0, "-2": 1, "-3": 0}}, "structure": {"cell": {"a": 9.981, "c": 5.774}, "sites": [["Ag", "2a", 0, 0, 0], ["Dy", "6c", 0.1332, 0.361, 0.3978], ["Ge", "2b", "1/3", "2/3", 0.813], ["S", "2b", "1/3", "2/3", 0.1919], ["S", "6c", 0.107, 0.275, 0.9366], ["S", "6c", 0.1016, 0.5807, 0.6514]], "relaxed_in": "r²SCAN", "starting_structure": "a guess, made by putting other elements into another crystal's structure, and relaxing or resizing it with learned potentials"}, "ground_state": {"method": "r²SCAN", "program": "our DFT code", "energy_above_hull_meV_per_atom": 10, "magnetic_order_without_4f_moments": "none"}, "notes_on_the_results": {"notes": ["The level (+3/+1) is where those two charges cross, but the charge +2 may be stable between them, since its electron might trap itself in so polar a crystal, and no distortion that would trap it was calculated. The charge of +1 may not be stable at all, since the state at a charge of +2 may lie lower. The level (+1/−1) is where those two charges cross, but the charge 0 may be stable between them, since its hole might trap itself in so polar a crystal, and no distortion that would trap it was calculated. The charge of +1 may not be stable at all, since the state at a charge of 0 may lie lower. The level (−1/−2) isn't settled, since if the localised hole comes out too deep, it comes out too near the valence band. The crossing (−1/−3) doesn't depend on that, and lies 1.00 eV above the valence-band top. At the level (−2/−3) the hole is localised on and around one Ag (one with 3 S neighbours). Its energy is taken from the orbital that it empties, in the distorted cell with that orbital filled, since r²SCAN would spread it out, and moves with the valence-band top from r²SCAN to HSE06. In our tests holes that spread this far over their neighbours came out 0.2 to 0.3 eV too deep in a cell of the usual size.", "At a charge of −3, its 8 nearest S (at first 2.77 to 3.20 Å away) move by up to 0.3 Å outwards, and its nearest Ag (at first 3.21 Å away) moves about 0.25 Å inwards. At a charge of −1, one S atom nearby moves 1.6 Å, and then has 1 S at 2.09 Å and 1 Ge at 2.31 Å. At a charge of +1, one S atom nearby moves 2.0 Å towards the site, and then has 2 S at 2.07 Å. At a charge of +3, one S atom nearby moves 1.9 Å towards the site, and then has 2 S at 2.06 to 2.09 Å, and 5 atoms have between them formed 3 S–S bonds of 2.06 to 2.11 Å. At a charge of −2 the defect has the localised hole. 35% of its orbital is on one Ag, with 39% in all on three S nearby. The Ag's 3 bonds to S, of 2.40 to 2.58 Å, change by between −0.05 and +0.03 Å. The Ag moves 0.26 Å relative to those neighbours.", "These energies put the crystal 10 meV per atom above its competing phases of other formulas, which is within the functional's error, so it is taken as level with them, which narrows the chemical potentials' range or fixes them.", "The following capture's numbers are only for information, and aren't settled, since the carrier is loosely trapped, and in GaN such a one's emission came out 0.8 eV too low. At a charge of −2 the defect can capture an electron from the conduction-band bottom, which frees 1.81 eV. The atoms then move, by 4.5 amu^½ Å in mass-weighted distance, and give 0.40 eV to phonons, so the emission peaks at 1.40 eV. Of that relaxation, 0.16 eV is the correction for the cell's size, mostly for the ions' polarisation beyond it. The motion and its forces are only those within the cell. By the forces that set off that motion, the phonons' mean energy is 25 meV, and so the Huang–Rhys factor is 16. That makes the band 0.24 eV wide at half its height in the cold, and 0.35 eV at 300 K. The two states' parabolas cross 1.2 eV up, which is the classical barrier to capture without light. Any error in HSE06's gap passes into these energies.", "At a charge of +1 at least one starting structure didn't settle, or rearranged the whole cell, and is left out. At a charge of −1 or above, the vacancy's holes can bond the anions around it in many ways. So further starting structures brought those anions together, or moved one towards the empty site. The most promising new structures, if any, were also relaxed in r²SCAN, and count where it finds them clearly lower. A still lower one isn't ruled out.", "These further numbers aren't settled. States at a charge of +2 and 0 aren't counted, since this method can't put a further, loosely held hole on the same footing as the trapped first one. If they are counted, then by r²SCAN's own states, at +3, +2, +1, 0, −1, −2 and −3, without the trapped one, the metastable (0/−1) lies 0.16 eV above the valence-band top, and the metastable (+3/+2) lies 0.30 eV above the valence-band top. A carrier in a wide orbital is counted from its band edge there, and moves with it from r²SCAN to HSE06. The energy of so spread a hole depends on the cell. At its one k-point, the perfect crystal's highest filled level lies 0.20 eV below the valence-band top.", "With the Fermi level at the conduction-band bottom, Ag on Dy's site and a distant vacancy of Ag together cost 1.2 eV less, so there this vacancy may turn into such a pair. Whether the perfect crystal traps a hole as deeply isn't known.", "These numbers aren't settled, and are only for information. Counted from the valence-band top, the runs put the level (−1/−2) at 0.88 eV.", "With the Fermi level less than 1.21 eV below the conduction-band bottom its energy is below zero, so it would form until it had pushed the Fermi level back.", "The size correction reaches 1.7 eV, so the energy at a charge of −3 is less sure. The level (+3/+1) lies inside r²SCAN's own valence band, and would leave the gap if it moved with that edge to HSE06's. The charge −2 is stable by only 0.12 eV, which is within this method's error, so it may not be stable at all. Only the nearest neighbours are listed, so longer bonds may be left out. HSE06 often makes so wide a gap too narrow, by a few tenths of an eV or, in the widest, by over 2 eV, so levels may lie further from one edge or both than is given, and one just inside the true gap may be missed. The edges' error also passes into the formation energies of charged states, and of those with a shallow or localised carrier."]}, "run_times": {"this_property": ["Our DFT code, r²SCAN single point (24 atoms, 36 k-points): 14 s on 4 vCPUs (AMD EPYC).", "Our DFT code, HSE06 single point with band energies (24 atoms, 36 k-points, bands at 4 k-points): 11 min on 16 vCPUs (Intel Xeon).", "Our DFT code, r²SCAN single point with band energies (24 atoms, 45 k-points, bands at 4 k-points): 22 s on 4 vCPUs (AMD EPYC).", "Our DFT code, r²SCAN DFPT Γ-point phonons, permittivity and Born charges with their ground state (24 atoms, 45 k-points, 288-point k-mesh for the field's response in a reduced basis): 26 min on 16 vCPUs (Intel Xeon).", "pydefect, finite-size charge corrections, 71 runs: 2 to 7 s each on 4 vCPUs, summing to 2.9 min.", "Its runs, timed or not, include those on the perfect crystal, and any on an element, but not those behind its hull of competing phases."]}}